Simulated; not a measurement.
{"formula": "KCl", "space_group": "Fm-3m", "property": "relaxed structure and ground state", "method": {"name": "r²SCAN+rVV10", "program": "dft", "in_general": "The crystal is relaxed with density functional theory in a plane-wave PAW code, using r²SCAN+rVV10, with spin. That is r²SCAN, a meta-GGA functional, with the nonlocal rVV10 term for dispersion forces. DFT starts from a learned potential's guess (PET-MAD or PET-OMat) where that lies near the starting structure, and from the starting structure too where the guess goes far. A few collinear magnetic orders are tried wherever a moment survives, and the relaxation keeps the starting symmetry unless such an order lowers it. All this is at 0 K, for perfectly ordered crystals, without zero-point energy, spin–orbit coupling or a Hubbard U."}, "structure": {"cell": {"a": 6.234}, "sites": [["K", "4a", 0, 0, 0], ["Cl", "4b", 0.5, 0.5, 0.5]], "relaxed_in": "r²SCAN+rVV10", "starting_structure": "a measured one from the Crystallography Open Database", "before_relaxation": {"space_group": "Fm-3m", "cell": {"a": 6.288}, "sites": [["K", "4a", 0, 0, 0], ["Cl", "4b", 0.5, 0.5, 0.5]]}}, "values": {"volume_Å3_per_atom": 30.29, "density_g_per_cm3": 2.04, "formation_energy_eV_per_atom": -2.288, "cohesive_energy_eV_per_atom": 3.41, "band_gap_eV": 5.82, "least_direct_gap_eV": 5.82, "magnetic_order": "none"}, "measured": ["Measured at 298 K: a = 6.288 Å (Walker et al., American Mineralogist 89, 204, 2004; COD 9003112). The relaxed volume is 2.5% smaller."], "notes_on_the_results": {"notes": ["Relaxed KCl: space group Fm-3m, 2 atoms in the primitive cell, 30.29 Å³ per atom, 2.04 g/cm³", "Neighbours: K has 6 Cl at 3.12 Å [KCl₆ octahedron]. Cl has 6 K at 3.12 Å.", "Formation energy: −2.288 eV per atom, from bcc K (space group Im-3m) and Cl₂ molecules.", "Magnetism: no moments survive from a start with parallel spins.", "Band gap (r²SCAN+rVV10): 5.82 eV, direct, at Γ."]}, "run_times": {"this_calculation": ["r²SCAN+rVV10 single point, 2 runs (2 atoms): 2 s (9×9×9 k-mesh) and 4 s (5×5×5 k-mesh, spin-polarised) on 4 vCPUs (Intel Xeon).", "r²SCAN+rVV10 relaxation (2 atoms, 5×5×5 k-mesh, 4 steps): 6 s on 4 vCPUs (Intel Xeon).", "r²SCAN+rVV10 single point with band energies, 2 runs (2 atoms, 5×5×5 k-mesh): 2 s (bands at 45 k-points) and 2 s (bands at 2 k-points) on 4 vCPUs (Intel Xeon).", "Together these used 64 vCPU-seconds."]}}